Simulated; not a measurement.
{"formula": "Ti6FeCo5", "space_group": "Cmmm", "property": "magnetic ground state among collinear orders", "method": {"name": "r²SCAN", "program": "dft", "known_error": "On metals of V to Ni other than oxides and halides in our tests, it told rightly whether a magnet has a net moment or is an antiferromagnet in 82 of 96, made strong magnets' net moments 14% too large on average, and gave moments to 13 of 22 that have no magnetic order. Its competing phases and elements may have used any of our builds. Put on one zero, their energies agreed within 0.13 meV per atom in nine of ten, but about one magnetic run in fifty ended in another state."}, "notes": ["The moments are spins alone, and a site's is that within a sphere whose radius is about 0.4 of its atom's shortest bond.", "A label such as Ti1 counts that element's sites, in the structure's order.", "The polarisation is averaged over about 0.1 eV.", "Moments that are too large can reverse the polarisation's sign, as they do in iron.", "In our tests r²SCAN made most magnetic metals' net moments too large, a few by over half. A weak moment can be several times too large, and even a large one may not be real."], "caution": "Some of these results are doubtful; see the notes after them.", "structure": {"cell": {"a": 4.222, "b": 12.667, "c": 5.973}, "sites": [["Ti", "4k", 0, 0, 0.2477], ["Ti", "8n", 0, 0.3344, 0.249], ["Fe", "2b", 0.5, 0, 0], ["Co", "2c", 0.5, 0, 0.5], ["Co", "4i", 0, 0.1673, 0], ["Co", "4j", 0, 0.1666, 0.5]], "relaxed_in": "r²SCAN", "starting_structure": "a calculated one from the Alexandria database"}, "values": {"magnetic_order": "ferromagnetic", "kind_of_order_is_decided_in_this_method": true, "net_moment_μB_per_formula_unit": 4.48, "magnetisation_T": 0.33, "site_moments_μB": {"Ti1": -0.4, "Ti2": -0.36, "Fe": 1.46, "Co1": 1.38, "Co2": 1.4, "Co3": 1.39}, "spin_polarisation_at_fermi_level_percent": 65, "list_of_orders": [{"order": "parallel spins", "energy_meV_per_magnetic_atom": 0}, {"order": "spins opposed in none of the Co2–Co2 pairs at 2.97 Å, none of the Co1–Co3 pairs at 2.98 Å and half of the Co1–Fe pairs at 2.99 Å", "energy_meV_per_magnetic_atom": 52}, {"order": "spins opposed in 1/4 of the Co2–Co2 pairs at 2.97 Å, 1/4 of the Co1–Co3 pairs at 2.98 Å and none of the Co1–Fe pairs at 2.99 Å", "energy_meV_per_magnetic_atom": 54}, {"order": "spins opposed in all of the Co2–Co2 pairs at 2.97 Å, none of the Co1–Co3 pairs at 2.98 Å and none of the Co1–Fe pairs at 2.99 Å", "energy_meV_per_magnetic_atom": 56}]}, "ground_state": {"method": "r²SCAN", "program": "dft", "energy_above_hull_meV_per_atom": 0}, "notes_on_the_results": {"notes": ["By their coarse meshes of k-points, the list's energies can be several meV off.", "The opposed moments on Ti are too small to count in the order's name, and over 0.5 μB they would make it ferrimagnetic.", "This is the lowest state found from 43 collinear starts. The list's distances and energies, per Fe or Co atom, are from rougher runs with fewer k-points, on the structure relaxed from parallel spins. With the two compared states relaxed and with the full k-points, the best other state lies 47 meV per Fe or Co atom higher. The list leaves out further states, from +73 up."]}}